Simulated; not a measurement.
{"formula": "La3BiO4Cl4", "space_group": "Amm2", "property": "relaxed structure and formation energy", "method": {"name": "r²SCAN", "program": "dft", "known_error": "On oxides and halides in our tests, it missed measured formation enthalpies by 0.07 eV per atom and volumes by 1% on average. Its competing phases and elements may have used any of our builds. Put on one zero, their energies agreed within 0.13 meV per atom in nine of ten, but about one magnetic run in fifty ended in another state."}, "notes": ["A learned potential took the relaxation's first steps, and DFT finished it. No distortion of lower symmetry was looked for, except any that an order of spins or orbitals brings, so the crystal may be unstable against one.", "The values with spin–orbit coupling rest on a further run, with no atom moved. All the others leave it out. In our tests on four compounds of Pb, formation energies lay 0.12 eV per atom below measured enthalpies on average without the coupling, and 0.03 below with it.", "The hull is built from a list of measured and predicted phases of these elements, in the same method. Most of those were relaxed by a learned potential and then loosely by DFT, which in a few left the potential's cell as it was.", "Without spin–orbit coupling, which lowers free atoms of Tl, Pb, Bi and Po, the cohesive energy is too high.", "A label such as La1 counts that element's sites, in the structure's order.", "With spin–orbit coupling a gap in r²SCAN is usually too narrow, so it needn't be nearer the real one than the gap without."], "values": {"formation_energy_eV_per_atom": -2.993, "energy_above_hull_meV_per_atom": 6, "cohesive_energy_eV_per_atom": 5.55, "band_gap_eV": 4.34, "gap_is_direct": false, "least_direct_gap_eV": 4.45, "density_g_per_cm3": 5.9, "volume_Å3_per_atom": 19.52, "magnetic_order": "none", "formation_energy_with_spin_orbit_eV_per_atom": -2.955, "band_gap_with_spin_orbit_eV": 3.72, "least_direct_gap_with_spin_orbit_eV": 3.88, "dimensions_of_bonding": 3, "is_polar": true, "nearest_neighbours_Å": {"Bi–O": 2.24, "La–O": 2.38, "La–Cl": 3.11}, "neighbours": {"La1": "4 O (2 at 2.40 and 2 at 2.47 Å) and 5 Cl (4 at 3.12 and 1 at 3.25 Å) [1 more Cl at 3.79 Å]", "La2": "4 O (1 at 2.38, 2 at 2.40 and 1 at 2.42 Å) and 5 Cl (2 at 3.11, 2 at 3.16 and 1 at 3.18 Å) [1 more Cl at 3.91 Å]", "Bi": "4 O (2 at 2.24 and 2 at 2.30 Å) and 4 Cl at 3.32 Å [1 more Cl at 3.51 Å]", "O1": "4 La (2 at 2.38 and 2 at 2.40 Å)", "O2": "2 Bi at 2.30 Å and 2 La at 2.42 Å", "O3": "1 Bi at 2.24 Å and 3 La (2 at 2.40 and 1 at 2.47 Å)", "Cl1": "4 La at 3.11 Å", "Cl2": "5 La (4 at 3.16 and 1 at 3.25 Å)", "Cl3": "3 La (2 at 3.12 and 1 at 3.18 Å) and 2 Bi at 3.32 Å"}, "shortest_distances_of_other_pairs_Å": {"La–Bi": 3.73, "La–La": 3.84}, "lowest_mixture_of_other_formulas": [{"formula": "LaOCl", "space_group": "P4/nmm", "share_of_atoms": 0.5, "formation_energy_eV_per_atom": -3.51, "structure_is_from": "the Materials Project"}, {"formula": "LaBiO2Cl2", "space_group": "Imma", "share_of_atoms": 0.5, "formation_energy_eV_per_atom": -2.484, "structure_is_from": "our own calculations"}], "energy_above_that_mixture_meV_per_atom": 4}, "structure": {"cell": {"a": 4.069, "b": 8.121, "c": 14.176}, "sites": [["La", "2a", 0, 0, 0], ["La", "4e", 0.5, 0.247, 0.1807], ["Bi", "2a", 0, 0, 0.5146], ["O", "2b", 0.5, 0, 0.09], ["O", "2b", 0.5, 0, 0.5901], ["O", "4d", 0, 0.2411, 0.591], ["Cl", "2a", 0, 0, 0.2673], ["Cl", "2a", 0, 0, 0.7707], ["Cl", "4e", 0.5, 0.2394, 0.9048]], "relaxed_in": "r²SCAN", "before_relaxation": {"source": "a calculated one, made by putting other elements into a structure from the Materials Project or the Crystallography Open Database and relaxing it with the learned potential PET-OMat", "space_group": "Amm2", "cell": {"a": 4.083, "b": 8.156, "c": 14.269}, "sites": [["La", "2a", 0, 0, 0], ["La", "4e", 0.5, 0.2462, 0.1797], ["Bi", "2a", 0, 0, 0.5136], ["O", "2b", 0.5, 0, 0.0896], ["O", "2b", 0.5, 0, 0.5903], ["O", "4d", 0, 0.2439, 0.5906], ["Cl", "2a", 0, 0, 0.2674], ["Cl", "2a", 0, 0, 0.7694], ["Cl", "4e", 0.5, 0.2398, 0.9037]]}}, "notes_on_the_results": {"notes": ["Through its 4 O and 5 Cl, La1 shares faces with 2 La and 2 Bi, edges with 8 La, and corners with 4 Bi. Through its 4 O and 5 Cl, La2 shares faces with 4 La, edges with 4 La and 2 Bi, and corners with 4 La and 2 Bi. Through its 4 O and 4 Cl, Bi shares faces with 2 La and 2 Bi, edges with 4 La, and corners with 8 La.", "The formation energy is relative to double hcp La, rhombohedral Bi, O₂ molecules and Cl₂ molecules.", "The crystal lies 6 meV per atom above another structure of this formula, one from our own calculations in space group P-1. That structure has a formation energy of −2.999 eV per atom and 19.6 Å³ per atom, and is listed with 24 atoms in its primitive cell. On its own mesh of k-points, that structure's gap is 4.5 eV in r²SCAN.", "No moments survive from a start with parallel spins.", "The band gap is indirect, from the zone-boundary point k = (0, 0, 1) to the zone-boundary point k = (0, 0.5, 0.5). The least direct gap lies at the zone-boundary point k = (0, 0, 1). Here k is in the reciprocal axes of the conventional cell.", "Without spin–orbit coupling, a wide gap in r²SCAN of an oxide of Bi is typically within about 10% of the measured edge of absorption."]}, "run_times": {"relaxation_and_ground_state": ["r²SCAN single point, 3 runs (12 atoms): from 8 s (32 k-points) to 21 s (54 k-points, spin-polarised) on 4 vCPUs, summing to 46 s.", "r²SCAN relaxation (12 atoms, 54 k-points, 6 steps): 23 s on 4 vCPUs (AMD EPYC).", "r²SCAN single point with band energies, 3 runs (12 atoms, 54 k-points): from 11 s (bands at 8 k-points) to 31 s (bands at 71 k-points) on 4 vCPUs (AMD EPYC), summing to 62 s.", "r²SCAN+SOC single point with band energies, 2 runs (12 atoms, 32 k-points): 13 s (bands at 11 k-points) and 20 s (with a search for the band edges over many further k-points) on 16 vCPUs (AMD EPYC).", "Together these used 18 vCPU-minutes."]}}